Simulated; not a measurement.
{"material": "amorphous Pb₅₀Ba₃₅Bi₁₅ oxide", "nominal_atomic_percent": {"Ba": 16.87, "Bi": 7.23, "O": 51.81, "Pb": 24.1}, "how_its_cells_were_made": "The learned potential PET-MAD-S 1.6 cooled 6 melts of about 101 atoms (starting temperature 3900 to 4400 K) at 85 to 97 K/ps, with its pressure corrected to DFT's, to 45% of their starting temperature, and then to 300 K in a few ps. VASP, in r²SCAN+rVV10 without spin, then relaxed each glass's atoms and volume at 0 K. Springs kept the hot anions from pairing. So fast a quench leaves more disorder than a real glass has, and the composition may really crystallise or unmix.", "cell": "Number 2 of 6. One cell's values scatter about the glass's.", "atoms_in_the_cell": {"Ba": 17, "Bi": 6, "O": 50, "Pb": 24}, "structure": {"method": "A learned potential's quench, last relaxed in r²SCAN+rVV10 by our DFT code.", "cubic_cell_side_angstrom": 12.947, "positions_angstrom": {"Ba": [[4.0, 9.48, 4.05], [4.27, 12.16, 6.79], [4.68, 12.91, 10.58], [8.54, 9.4, 10.63], [7.4, 2.47, 10.01], [11.19, 3.01, 9.0], [8.05, 4.6, 6.26], [5.7, 9.08, 0.31], [0.3, 12.28, 11.49], [11.76, 3.22, 4.87], [1.56, 2.9, 1.28], [5.02, 5.52, 10.07], [11.39, 8.74, 12.92], [12.33, 9.22, 9.07], [0.89, 6.27, 11.35], [0.74, 5.4, 7.83], [3.31, 6.32, 1.14]], "Bi": [[11.04, 6.58, 5.67], [5.62, 8.8, 8.69], [8.58, 5.41, 11.97], [1.14, 0.94, 7.64], [2.48, 3.04, 10.76], [8.86, 6.49, 2.59]], "O": [[12.9, 5.65, 5.21], [10.69, 7.9, 10.68], [7.8, 12.12, 10.76], [3.67, 1.34, 5.46], [1.58, 7.66, 8.78], [12.1, 5.26, 9.76], [4.45, 12.89, 3.19], [0.7, 10.23, 7.12], [5.95, 0.8, 8.33], [10.62, 4.79, 6.69], [10.63, 11.22, 9.77], [3.65, 10.27, 1.65], [5.12, 7.54, 2.59], [6.63, 4.59, 11.94], [0.24, 2.76, 7.22], [2.85, 4.39, 12.47], [6.54, 1.43, 12.22], [9.94, 4.99, 3.61], [4.55, 2.76, 10.84], [7.96, 6.83, 4.51], [0.61, 9.5, 11.4], [8.42, 9.5, 0.28], [5.41, 10.88, 8.94], [6.44, 2.55, 5.8], [12.73, 4.44, 0.4], [6.08, 11.11, 5.38], [3.11, 8.3, 12.41], [1.7, 5.14, 2.8], [6.17, 8.19, 10.61], [9.51, 0.92, 8.94], [5.63, 8.15, 5.7], [2.59, 1.22, 9.08], [2.56, 4.69, 9.58], [5.53, 11.62, 12.82], [2.36, 11.38, 4.97], [9.37, 2.5, 5.0], [12.54, 0.51, 9.06], [10.24, 8.06, 2.38], [6.43, 4.22, 8.38], [7.12, 0.81, 3.69], [11.04, 11.22, 0.83], [9.36, 4.01, 10.7], [1.76, 8.28, 4.99], [7.55, 9.14, 8.02], [0.74, 7.35, 0.84], [2.69, 11.52, 11.77], [11.59, 7.34, 7.53], [9.51, 4.57, 0.67], [10.9, 2.24, 2.16], [0.18, 0.83, 0.58]], "Pb": [[11.09, 3.04, 12.94], [8.03, 0.95, 5.7], [10.89, 12.42, 7.93], [5.2, 2.14, 3.93], [12.57, 5.92, 2.1], [2.41, 0.34, 3.98], [9.35, 10.23, 2.07], [9.86, 12.91, 10.95], [2.45, 8.89, 7.26], [5.37, 3.08, 0.02], [5.73, 6.43, 4.36], [3.66, 12.27, 0.84], [2.73, 9.57, 10.65], [7.43, 12.6, 0.1], [0.46, 10.19, 4.98], [2.06, 6.02, 4.76], [10.28, 6.33, 9.17], [8.91, 3.01, 2.79], [7.41, 12.0, 8.43], [11.85, 12.94, 2.09], [1.62, 9.51, 0.72], [7.53, 9.26, 5.73], [6.37, 11.78, 3.29], [4.94, 2.74, 7.51]]}}, "density": {"method": "The volume that VASP's r²SCAN+rVV10 gave after the learned potential's quench.", "known_error": "It was 4% from the measured density (root mean square) in 45 oxide glasses and dense films.", "g_per_cm3": 7.16}, "thermal_conductivity": {"method": "Calculated by the harmonic theory of Allen and Feldman, in r²SCAN+rVV10 without spin, by our plane-wave PAW DFT code. That relaxed the cell's atoms again at its volume, to 0.003 eV/Å, and found its force constants by perturbation theory, at 500 eV and Γ. They were interpolated to 4×4×4 wavevectors, with the long-ranged forces of the Born charges. A mode's diffusivity sums its couplings to the others by the heat flux, and we gave that sum's delta function a Gaussian's standard deviation of 0.54 meV, which is four spacings of the lower half of the modes. The modes have Bose–Einstein statistics, and the structure is frozen at every temperature. Anharmonicity, the long free paths of sound waves, any electrons' heat and a film's interfaces are left out.", "known_error": "It usually reads low, and it failed its check on films. For about 55 bulk oxide glasses at room temperature, it gave a median 0.8 of the measured value, and 0.65 to 1.1 for eight in ten. About a quarter of those were measured as diffusivities, which we multiplied by our own heat capacities. For 19 oxide and nitride films the median was 0.8 too, but that range was 0.5 to 1.6, and it predicted the changes between one laboratory's films no better than assuming none. In–Zn and In–Ga–Zn oxides read 0.45 to 0.75, and no oxide of Hf or Zr could be checked. Other temperatures are nearly unchecked, and the cold values can be much lower still, as Si₃N₄'s was at 100 K.", "cautions": ["Some of these results are doubtful; see the notes after them."], "at_300_k_w_per_m_k": 0.328, "along_x_y_and_z_at_300_k_w_per_m_k": [0.327, 0.34, 0.319], "by_temperature_w_per_m_k": {"100 K": 0.207, "150 K": 0.257, "200 K": 0.291, "250 K": 0.314, "300 K": 0.328, "400 K": 0.346, "500 K": 0.355, "600 K": 0.36}, "notes_on_the_results": {"cautions": ["In this cell, the Bragg reflections are near or over our limit for a glass, so there may be some crystalline order."]}}, "dielectric_response": {"method": "Perturbation theory in r²SCAN+rVV10 by our DFT code, on a shifted 2×2×2 mesh, with the ions' part from the harmonic modes at Γ. One soft mode can dominate that part in a cell.", "known_error": "These weren't themselves checked against measurements. In 356 oxide cells both constants were a median 2% above those of a method in VASP, whose static constant erred by about 25% against measured oxides. That one was 1.6 to 1.8 times too high for five of nine films with much La or Zr, and only 0.4 to 0.6 of the four highest measured constants, those of Nb₂O₅, SrTa₂O₆, LaLuO₃ and a bismuth borate.", "electronic_dielectric_constant": 4.61, "static_dielectric_constant": 16.2, "mean_born_charges_e": {"Ba": 2.75, "Bi": 2.95, "O": -2.44, "Pb": 2.4}}, "run_times": ["r²SCAN+rVV10 relaxation, perturbation theory with a field and Allen–Feldman sums in our DFT code (97 atoms): 2,109 s on 16 vCPUs (AMD EPYC)."]}